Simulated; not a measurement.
{"formula": "Zr10Ge6C", "space_group": "P-31m", "property": "relaxed structure and formation energy", "method": {"name": "r²SCAN", "program": "dft", "known_error": "On alloys and other crystals with few anions or none in our tests, it missed measured formation enthalpies by 0.05 eV per atom and volumes by 1.5% on average. Its competing phases and elements may have used any of our builds. Put on one zero, their energies agreed within 0.13 meV per atom in nine of ten, but about one magnetic run in fifty ended in another state."}, "notes": ["A learned potential took the relaxation's first steps, and DFT finished it. No distortion of lower symmetry was looked for, except any that an order of spins or orbitals brings, so the crystal may be unstable against one.", "The hull is built from a list of measured and predicted phases of these elements, in the same method. Most of those were relaxed by a learned potential and then loosely by DFT, which in a few left the potential's cell as it was.", "In our tests the cohesive energies of 22 transition metals missed by 0.4 eV per atom on average, and a compound carries its elements' errors in proportion.", "The states at the Fermi level are averaged over about 0.1 eV.", "A label such as Zr1 counts that element's sites, in the structure's order.", "The formation energy is relative to ω-Zr (lower in r²SCAN than its usual form), diamond Ge and graphite.", "Our list of phases has no other structure of this formula, so none was compared."], "structure": {"cell": {"a": 8.046, "c": 5.661}, "sites": [["Zr", "2c", "1/3", "2/3", 0], ["Zr", "2d", "1/3", "2/3", 0.5], ["Zr", "6k", 0.2398, 0, 0.24], ["Ge", "6k", 0.396, 0, 0.7478], ["C", "1a", 0, 0, 0]], "relaxed_in": "r²SCAN", "before_relaxation": {"source": "a guess, made by putting other elements into another crystal's structure, and relaxing or resizing it with learned potentials", "space_group": "P-31m", "cell": {"a": 8.086, "c": 5.644}, "sites": [["Zr", "2c", "1/3", "2/3", 0], ["Zr", "2d", "1/3", "2/3", 0.5], ["Zr", "6k", 0.2412, 0, 0.2385], ["Ge", "6k", 0.3955, 0, 0.7474], ["C", "1a", 0, 0, 0]]}}, "values": {"formation_energy_eV_per_atom": -0.944, "energy_above_hull_meV_per_atom": 0, "cohesive_energy_eV_per_atom": 6.11, "band_gap_eV": 0.0, "states_at_fermi_level_per_eV_per_atom": 0.41, "unenhanced_sommerfeld_coefficient_mJ_per_K2_per_mol_of_atoms": 0.97, "density_g_per_cm3": 7.12, "volume_Å3_per_atom": 18.67, "magnetic_order": "none", "dimensions_of_bonding": 3, "is_polar": false, "nearest_neighbours_Å": {"Zr–C": 2.36, "Zr–Ge": 2.78, "Zr–Zr": 2.83}, "neighbours": {"Zr1": "8 Zr (2 at 2.83 and 6 at 3.41 Å) and 6 Ge at 2.85 Å", "Zr2": "8 Zr (2 at 2.83 and 6 at 3.46 Å) and 6 Ge at 2.84 Å", "Zr3": "1 C at 2.36 Å, 5 Ge at 2.78 to 3.14 Å and 10 Zr at 3.33 to 3.52 Å", "Ge": "9 Zr at 2.78 to 3.14 Å", "C": "6 Zr at 2.36 Å [CZr₆ octahedron]"}, "shortest_distances_of_other_pairs_Å": {"Ge–Ge": 3.27}, "lowest_mixture_of_other_formulas": [{"formula": "Zr5Ge3C", "space_group": "P6_3/mcm", "share_of_atoms": 0.529, "formation_energy_eV_per_atom": -0.956, "structure_is_from": "our own calculations"}, {"formula": "Zr5Ge3", "space_group": "P6_3/mcm", "share_of_atoms": 0.471, "formation_energy_eV_per_atom": -0.874, "structure_is_from": "the Materials Project"}], "energy_above_that_mixture_meV_per_atom": -26}, "notes_on_the_results": {"notes": ["The relaxed crystal is itself among the listed phases, one built by analogy with a form of Nb₁₀Ge₆C.", "No lower state came from starting with parallel or opposed spins."]}, "run_times": {"relaxation_and_ground_state": ["The learned potential PET-MAD, first guess at the structure, which DFT may not use (17 atoms): 19 s on 4 vCPUs (AMD EPYC).", "r²SCAN single point, 4 runs (17 atoms): from 16 s (175 k-points, light settings) to 24 s (36 k-points, spin-polarised) on 4 vCPUs (AMD EPYC), summing to 76 s.", "r²SCAN single point, 9 runs: from 12 s (17 atoms, 175 k-points, spin-polarised, light settings) to 54 s (34 atoms, 96 k-points, spin-polarised, light settings) on 16 vCPUs, summing to 3.4 min.", "r²SCAN relaxation (17 atoms, 175 k-points, 5 steps): 17 s on 16 vCPUs (AMD EPYC).", "r²SCAN single point with band energies (17 atoms, 175 k-points, bands at 95 k-points): 14 s on 16 vCPUs (AMD EPYC).", "Together these used 69 vCPU-minutes."]}}